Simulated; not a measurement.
{"material": "Zn₀.₉₃₇₅Mg₀.₀₆₂₅Se/Ge on Ge(110)", "family": "junctions between semiconductors of different families", "design": {"substrate": "Ge", "face": "110", "first": "Zn0.9375Mg0.0625Se", "second": "Ge"}, "junction": "Zn₀.₉₃₇₅Mg₀.₀₆₂₅Se/Ge on Ge(110)", "substrate": "Ge", "face": "110", "method": "VASP. Each layer is strained to the substrate's lattice and relaxed in r²SCAN+rVV10. Its band edges are HSE06's, plus the shift that spin–orbit coupling gives the valence edge in r²SCAN. A superlattice of the two, relaxed in r²SCAN, lines them up. An alloy's conduction edge is the centre of its lowest unfolded valley. Its valence edge comes from the centre of its cell's three top levels, split again by the standard three-band formula, with its parents' calculated splitting under this strain and the cell's own strength of spin–orbit coupling.", "check_against_measurements": {"summary": "Against 14 measured junctions between families, the barrier for holes missed by 0.38 eV on average and by up to 0.75. Ten have germanium or its tin alloy as one side, six of them from one laboratory, and all ten steps came out too large in size. Only two join a III–V to a II–VI, and both came out about 0.2 eV too small. The other two, with silicon and copper chloride, came out 0.6 eV too small, and silicon-rich layers were left out of these rules after that was seen. Ten were measured on (001), where the offset depends on the interface's make-up, and all were calculated on (110). Barriers for electrons missed by 0.34 on average, their changes were no better than predicting none, and the gaps weren't scored.", "properties": {"barrier for holes": {"bar": "missed, with values 0.38 eV off on average against a bar of 0.34, though its error in a change is 0.17 where predicting no change has 0.49", "least_change_taken_as_resolved": "0.65 eV"}}, "failed": {"barrier for electrons": "an error in a change of 0.34 eV, against a bar of 0.17 and 0.33 for predicting no change"}}, "limits": "The atoms are at rest and the interfaces abrupt. Each layer is taken as coherent and uniform, whether or not it could be grown so. This method's gaps are mostly too small, by up to about 0.3 eV in cubic III–V compounds, 0.5 in cubic II–VI ones and 0.9 in ZnO, so it can close a narrow gap that is really open. Real interfaces between families mix and dope each other, which is left out. Against the centre of the top levels in cells of 256 atoms, in r²SCAN without spin–orbit coupling, an alloy's valence edge was mostly within 0.04 eV, but up to 0.12 too low in alloys of very unlike anions, whose highest, partly localised level lay up to 0.18 above it. The small cell also mixes the valleys, so the conduction edge can lie 0.3 eV above the cell's lowest level, and is then uncertain by about 0.1.", "definition": "A barrier is the step in energy that a carrier meets in passing from the first layer into the second, as the mean of the superlattice's two interfaces. For electrons it is the second layer's conduction edge less the first's, and for holes the first layer's valence edge less the second's.", "barriers_eV": {"HSE06": {"electrons": -0.045, "holes": -1.636}, "HSE06 with spin–orbit coupling": {"electrons": -0.045, "holes": -1.612}}, "alignment_as_calculated": "of type I, with both carriers in the second layer, though its smaller barrier is near enough to zero for the method's error to change the type", "first_layer": {"material": "Zn0.9375Mg0.0625Se", "cell": "one special quasirandom structure of 32 atoms", "unstrained_a_by_Vegards_law_A": 5.665, "mean_strain_in_plane_percent": -0.26, "strain_along_growth_axis_percent": 0.21, "mean_tensile_stress_in_plane_GPa": -0.3, "mean_bond_lengths_A": {"Mg–Se": 2.527, "Zn–Se": 2.446}, "band_gap_eV": {"HSE06": 2.493, "HSE06 with spin–orbit coupling": 2.373}, "HSE06_valleys_above_conduction_edge_eV": {"Γ": [0.0], "L": [1.23, 1.23, 1.19, 1.19], "X": [1.34, 1.34, 1.32], "Δ": [1.47, 1.47, 1.45]}, "splitting_of_top_two_valence_bands_from_its_parents_under_this_strain_eV": 0.019, "small_cells_own_highest_level_above_the_valence_edge_eV": -0.0, "structure_before_relaxing": {"cell_A": [[7.99, 0.0, 0.0], [0.0, 11.3, 0.0], [0.0, 0.0, 8.024]], "symbols": ["Zn", "Se", "Zn", "Se", "Zn", "Se", "Zn", "Se", "Zn", "Se", "Zn", "Se", "Zn", "Se", "Zn", "Se", "Zn", "Se", "Zn", "Se", "Zn", "Se", "Zn", "Se", "Zn", "Se", "Zn", "Se", "Zn", "Se", "Mg", "Se"], "positions_A": [[0.0, 0.0, 1.003], [0.0, 1.412, 3.009], [1.998, 2.825, 3.009], [1.998, 4.238, 1.003], [0.0, 0.0, 5.015], [0.0, 1.412, 7.021], [1.998, 2.825, 7.021], [1.998, 4.238, 5.015], [0.0, 5.65, 1.003], [0.0, 7.062, 3.009], [1.998, 8.475, 3.009], [1.998, 9.888, 1.003], [0.0, 5.65, 5.015], [0.0, 7.062, 7.021], [1.998, 8.475, 7.021], [1.998, 9.888, 5.015], [3.995, 0.0, 1.003], [3.995, 1.412, 3.009], [5.993, 2.825, 3.009], [5.993, 4.238, 1.003], [3.995, 0.0, 5.015], [3.995, 1.412, 7.021], [5.993, 2.825, 7.021], [5.993, 4.238, 5.015], [3.995, 5.65, 1.003], [3.995, 7.062, 3.009], [5.993, 8.475, 3.009], [5.993, 9.888, 1.003], [3.995, 5.65, 5.015], [3.995, 7.062, 7.021], [5.993, 8.475, 7.021], [5.993, 9.888, 5.015]]}, "structure_after_relaxing": {"cell_A": [[7.99, 0.0, 0.0], [0.0, 11.3, 0.0], [0.0, 0.0, 8.029]], "symbols": ["Zn", "Se", "Zn", "Se", "Zn", "Se", "Zn", "Se", "Zn", "Se", "Zn", "Se", "Zn", "Se", "Zn", "Se", "Zn", "Se", "Zn", "Se", "Zn", "Se", "Zn", "Se", "Zn", "Se", "Zn", "Se", "Zn", "Se", "Mg", "Se"], "positions_A": [[0.018, 0.02, 1.013], [0.009, 1.427, 3.011], [1.998, 2.828, 3.011], [1.998, 4.217, 1.009], [0.018, 0.02, 5.008], [0.002, 1.411, 7.025], [1.998, 2.824, 7.025], [1.998, 4.217, 5.012], [0.013, 5.634, 1.012], [-0.001, 7.056, 3.011], [1.998, 8.472, 3.011], [1.998, 9.882, 1.003], [0.013, 5.634, 5.01], [0.049, 7.01, 7.025], [1.998, 8.469, 7.025], [1.998, 9.882, 5.019], [3.977, 0.02, 1.013], [3.987, 1.427, 3.011], [5.993, 2.827, 3.011], [5.993, 4.233, 1.004], [3.977, 0.02, 5.008], [3.993, 1.411, 7.025], [5.993, 2.826, 7.025], [5.993, 4.233, 5.017], [3.983, 5.634, 1.012], [3.996, 7.056, 3.011], [5.993, 8.478, 3.011], [5.993, 9.945, 1.063], [3.983, 5.634, 5.01], [3.946, 7.01, 7.025], [5.993, 8.494, 7.025], [5.993, 9.945, 4.958]]}}, "second_layer": {"material": "Ge", "cell": "four atoms", "unstrained_a_by_Vegards_law_A": 5.65, "mean_strain_in_plane_percent": 0.0, "strain_along_growth_axis_percent": -0.0, "mean_tensile_stress_in_plane_GPa": -0.1, "mean_bond_lengths_A": {"Ge–Ge": 2.447}, "band_gap_eV": {"HSE06": 0.812, "HSE06 with spin–orbit coupling": 0.716}, "HSE06_valleys_above_conduction_edge_eV": {"L": [-0.0, -0.0, 0.0, 0.0], "Γ": [0.09], "Δ": [0.24, 0.24, 0.24], "X": [0.44, 0.44, 0.44]}, "r2SCAN_splitting_of_top_two_valence_bands_eV": 0.0, "structure_before_relaxing": {"cell_A": [[3.995, 0.0, 0.0], [0.0, 5.65, 0.0], [0.0, 0.0, 3.995]], "symbols": ["Ge", "Ge", "Ge", "Ge"], "positions_A": [[0.0, 0.0, 0.999], [0.0, 1.412, 2.996], [1.998, 2.825, 2.996], [1.998, 4.238, 0.999]]}, "structure_after_relaxing": {"cell_A": [[3.995, 0.0, 0.0], [0.0, 5.65, 0.0], [0.0, 0.0, 3.995]], "symbols": ["Ge", "Ge", "Ge", "Ge"], "positions_A": [[0.0, 0.0, 0.999], [0.0, 1.412, 2.996], [1.998, 2.825, 2.996], [1.998, 4.238, 0.999]]}}, "superlattice_before_relaxing": {"cell_A": [[7.99, 0.0, 0.0], [0.0, 11.3, 0.0], [0.0, 0.0, 32.038]], "symbols": ["Zn", "Se", "Zn", "Se", "Zn", "Se", "Zn", "Se", "Zn", "Se", "Zn", "Se", "Zn", "Se", "Zn", "Se", "Zn", "Se", "Zn", "Se", "Zn", "Se", "Zn", "Se", "Zn", "Se", "Zn", "Se", "Zn", "Se", "Mg", "Se", "Zn", "Se", "Zn", "Se", "Zn", "Se", "Zn", "Se", "Zn", "Se", "Zn", "Se", "Zn", "Se", "Zn", "Se", "Zn", "Se", "Zn", "Se", "Zn", "Se", "Zn", "Se", "Zn", "Se", "Zn", "Se", "Zn", "Se", "Mg", "Se", "Ge", "Ge", "Ge", "Ge", "Ge", "Ge", "Ge", "Ge", "Ge", "Ge", "Ge", "Ge", "Ge", "Ge", "Ge", "Ge", "Ge", "Ge", "Ge", "Ge", "Ge", "Ge", "Ge", "Ge", "Ge", "Ge", "Ge", "Ge", "Ge", "Ge", "Ge", "Ge", "Ge", "Ge", "Ge", "Ge", "Ge", "Ge", "Ge", "Ge", "Ge", "Ge", "Ge", "Ge", "Ge", "Ge", "Ge", "Ge", "Ge", "Ge", "Ge", "Ge", "Ge", "Ge", "Ge", "Ge", "Ge", "Ge", "Ge", "Ge", "Ge", "Ge", "Ge", "Ge"], "positions_A": [[0.018, 0.02, 1.013], [0.009, 1.427, 3.011], [1.998, 2.828, 3.011], [1.998, 4.217, 1.009], [0.018, 0.02, 5.008], [0.002, 1.411, 7.025], [1.998, 2.824, 7.025], [1.998, 4.217, 5.012], [0.013, 5.634, 1.012], [7.989, 7.056, 3.011], [1.998, 8.472, 3.011], [1.998, 9.882, 1.003], [0.013, 5.634, 5.01], [0.049, 7.01, 7.025], [1.998, 8.469, 7.025], [1.998, 9.882, 5.019], [3.977, 0.02, 1.013], [3.987, 1.427, 3.011], [5.993, 2.827, 3.011], [5.993, 4.233, 1.004], [3.977, 0.02, 5.008], [3.993, 1.411, 7.025], [5.993, 2.826, 7.025], [5.993, 4.233, 5.017], [3.983, 5.634, 1.012], [3.996, 7.056, 3.011], [5.993, 8.478, 3.011], [5.993, 9.945, 1.063], [3.983, 5.634, 5.01], [3.946, 7.01, 7.025], [5.993, 8.494, 7.025], [5.993, 9.945, 4.958], [0.018, 0.02, 9.042], [0.009, 1.427, 11.039], [1.998, 2.828, 11.039], [1.998, 4.217, 9.038], [0.018, 0.02, 13.037], [0.002, 1.411, 15.054], [1.998, 2.824, 15.054], [1.998, 4.217, 13.041], [0.013, 5.634, 9.041], [7.989, 7.056, 11.039], [1.998, 8.472, 11.039], [1.998, 9.882, 9.032], [0.013, 5.634, 13.038], [0.049, 7.01, 15.054], [1.998, 8.469, 15.054], [1.998, 9.882, 13.047], [3.977, 0.02, 9.042], [3.987, 1.427, 11.039], [5.993, 2.827, 11.039], [5.993, 4.233, 9.033], [3.977, 0.02, 13.037], [3.993, 1.411, 15.054], [5.993, 2.826, 15.054], [5.993, 4.233, 13.046], [3.983, 5.634, 9.041], [3.996, 7.056, 11.039], [5.993, 8.478, 11.039], [5.993, 9.945, 9.092], [3.983, 5.634, 13.038], [3.946, 7.01, 15.054], [5.993, 8.494, 15.054], [5.993, 9.945, 12.987], [7.99, 0.0, 17.056], [7.99, 1.412, 19.054], [1.998, 2.825, 19.054], [1.998, 4.238, 17.056], [7.99, 0.0, 21.051], [7.99, 1.412, 23.049], [1.998, 2.825, 23.049], [1.998, 4.238, 21.051], [7.99, 0.0, 25.046], [7.99, 1.412, 27.044], [1.998, 2.825, 27.044], [1.998, 4.238, 25.046], [7.99, 0.0, 29.042], [7.99, 1.412, 31.039], [1.998, 2.825, 31.039], [1.998, 4.238, 29.042], [7.99, 5.65, 17.056], [7.99, 7.062, 19.054], [1.998, 8.475, 19.054], [1.998, 9.888, 17.056], [7.99, 5.65, 21.051], [7.99, 7.062, 23.049], [1.998, 8.475, 23.049], [1.998, 9.888, 21.051], [7.99, 5.65, 25.046], [7.99, 7.062, 27.044], [1.998, 8.475, 27.044], [1.998, 9.888, 25.046], [7.99, 5.65, 29.042], [7.99, 7.062, 31.039], [1.998, 8.475, 31.039], [1.998, 9.888, 29.042], [3.995, 0.0, 17.056], [3.995, 1.412, 19.054], [5.993, 2.825, 19.054], [5.993, 4.238, 17.056], [3.995, 0.0, 21.051], [3.995, 1.412, 23.049], [5.993, 2.825, 23.049], [5.993, 4.238, 21.051], [3.995, 0.0, 25.046], [3.995, 1.412, 27.044], [5.993, 2.825, 27.044], [5.993, 4.238, 25.046], [3.995, 0.0, 29.042], [3.995, 1.412, 31.039], [5.993, 2.825, 31.039], [5.993, 4.238, 29.042], [3.995, 5.65, 17.056], [3.995, 7.062, 19.054], [5.993, 8.475, 19.054], [5.993, 9.888, 17.056], [3.995, 5.65, 21.051], [3.995, 7.062, 23.049], [5.993, 8.475, 23.049], [5.993, 9.888, 21.051], [3.995, 5.65, 25.046], [3.995, 7.062, 27.044], [5.993, 8.475, 27.044], [5.993, 9.888, 25.046], [3.995, 5.65, 29.042], [3.995, 7.062, 31.039], [5.993, 8.475, 31.039], [5.993, 9.888, 29.042]]}, "superlattice_after_relaxing": {"cell_A": [[7.99, 0.0, 0.0], [0.0, 11.3, 0.0], [0.0, 0.0, 32.038]], "symbols": ["Zn", "Se", "Zn", "Se", "Zn", "Se", "Zn", "Se", "Zn", "Se", "Zn", "Se", "Zn", "Se", "Zn", "Se", "Zn", "Se", "Zn", "Se", "Zn", "Se", "Zn", "Se", "Zn", "Se", "Zn", "Se", "Zn", "Se", "Mg", "Se", "Zn", "Se", "Zn", "Se", "Zn", "Se", "Zn", "Se", "Zn", "Se", "Zn", "Se", "Zn", "Se", "Zn", "Se", "Zn", "Se", "Zn", "Se", "Zn", "Se", "Zn", "Se", "Zn", "Se", "Zn", "Se", "Zn", "Se", "Mg", "Se", "Ge", "Ge", "Ge", "Ge", "Ge", "Ge", "Ge", "Ge", "Ge", "Ge", "Ge", "Ge", "Ge", "Ge", "Ge", "Ge", "Ge", "Ge", "Ge", "Ge", "Ge", "Ge", "Ge", "Ge", "Ge", "Ge", "Ge", "Ge", "Ge", "Ge", "Ge", "Ge", "Ge", "Ge", "Ge", "Ge", "Ge", "Ge", "Ge", "Ge", "Ge", "Ge", "Ge", "Ge", "Ge", "Ge", "Ge", "Ge", "Ge", "Ge", "Ge", "Ge", "Ge", "Ge", "Ge", "Ge", "Ge", "Ge", "Ge", "Ge", "Ge", "Ge", "Ge", "Ge"], "positions_A": [[0.001, -0.024, 0.944], [0.003, 1.271, 3.033], [1.996, 2.662, 2.996], [1.997, 4.154, 1.029], [0.016, -0.125, 5.021], [-0.0, 1.263, 7.034], [1.997, 2.672, 7.009], [1.997, 4.062, 4.996], [-0.001, 5.635, 0.948], [7.989, 6.907, 3.054], [1.997, 8.308, 3.022], [1.997, 9.791, 1.041], [0.014, 5.478, 5.029], [0.05, 6.86, 7.035], [1.997, 8.32, 7.011], [1.997, 9.741, 5.013], [3.992, -0.024, 0.944], [3.99, 1.271, 3.033], [5.992, 2.663, 3.015], [5.992, 4.149, 1.037], [3.978, -0.125, 5.02], [3.995, 1.263, 7.034], [5.992, 2.678, 7.011], [5.992, 4.085, 5.009], [3.994, 5.635, 0.948], [3.994, 6.907, 3.054], [5.992, 8.309, 2.993], [5.992, 9.793, 1.021], [3.98, 5.478, 5.029], [3.945, 6.86, 7.035], [5.993, 8.333, 6.986], [5.992, 9.798, 4.926], [0.013, -0.131, 9.046], [0.005, 1.279, 11.037], [1.998, 2.672, 11.004], [1.998, 4.069, 9.016], [0.021, -0.139, 13.026], [0.001, 1.317, 15.029], [1.998, 2.797, 15.125], [1.998, 4.049, 13.0], [0.013, 5.485, 9.048], [7.991, 6.912, 11.04], [1.998, 8.328, 11.008], [1.998, 9.738, 9.011], [0.02, 5.456, 13.013], [0.078, 6.897, 15.017], [1.998, 8.469, 15.121], [1.998, 9.733, 13.003], [3.982, -0.131, 9.045], [3.991, 1.279, 11.037], [5.993, 2.681, 11.008], [5.993, 4.088, 9.013], [3.975, -0.139, 13.026], [3.996, 1.317, 15.029], [5.993, 2.801, 15.107], [5.993, 4.082, 13.001], [3.983, 5.485, 9.048], [3.995, 6.912, 11.039], [5.993, 8.33, 10.994], [5.993, 9.787, 9.047], [3.976, 5.456, 13.013], [3.918, 6.897, 15.017], [5.993, 8.363, 15.001], [5.993, 9.795, 12.932], [7.988, 0.042, 17.178], [7.996, 1.595, 19.068], [1.998, 3.001, 19.1], [1.998, 4.26, 17.02], [7.989, 0.148, 21.049], [7.992, 1.568, 23.044], [1.998, 2.982, 23.073], [1.998, 4.406, 21.087], [7.991, 0.156, 25.041], [7.991, 1.566, 27.035], [1.998, 2.977, 27.065], [1.998, 4.392, 25.069], [7.99, 0.175, 29.037], [7.99, 1.461, 31.109], [1.997, 2.856, 30.944], [1.997, 4.413, 29.052], [7.998, 5.659, 17.178], [7.986, 7.244, 19.053], [1.998, 8.648, 19.066], [1.998, 9.95, 17.002], [7.987, 5.811, 21.047], [7.989, 7.22, 23.048], [1.998, 8.63, 23.07], [1.998, 10.038, 21.073], [7.991, 5.804, 25.041], [7.99, 7.215, 27.035], [1.998, 8.627, 27.064], [1.998, 10.043, 25.066], [7.99, 5.823, 29.038], [7.989, 7.113, 31.107], [1.997, 8.505, 30.946], [1.997, 10.065, 29.054], [3.999, 0.042, 17.178], [3.991, 1.595, 19.068], [5.993, 2.998, 19.075], [5.993, 4.276, 16.994], [3.997, 0.148, 21.049], [3.995, 1.568, 23.044], [5.993, 2.979, 23.068], [5.993, 4.394, 21.075], [3.995, 0.156, 25.041], [3.995, 1.566, 27.035], [5.993, 2.977, 27.064], [5.993, 4.392, 25.065], [3.995, 0.175, 29.037], [3.994, 1.461, 31.109], [5.992, 2.856, 30.948], [5.992, 4.413, 29.054], [3.988, 5.659, 17.178], [4.001, 7.244, 19.053], [5.993, 8.667, 19.069], [5.993, 9.957, 17.002], [3.999, 5.811, 21.047], [3.997, 7.22, 23.048], [5.993, 8.632, 23.08], [5.993, 10.035, 21.085], [3.995, 5.804, 25.041], [3.995, 7.215, 27.035], [5.993, 8.628, 27.064], [5.993, 10.046, 25.071], [3.995, 5.823, 29.038], [3.996, 7.113, 31.107], [5.992, 8.507, 30.937], [5.992, 10.065, 29.05]]}, "run_times": ["r²SCAN+rVV10 relaxation of a strained layer in VASP, 2 runs (4 to 32 atoms): 65 to 2,003 s each on 16 vCPUs (AMD EPYC, Intel Xeon).", "r²SCAN and HSE06 levels of a strained layer in VASP, 2 runs (4 to 32 atoms): 246 to 2,021 s each on 16 vCPUs (AMD EPYC, Intel Xeon).", "r²SCAN levels of a strained layer, without and with spin–orbit coupling, in VASP, 2 runs (4 to 32 atoms): 62 to 472 s each on 16 vCPUs (AMD EPYC, Intel Xeon).", "r²SCAN relaxation of the superlattice in VASP (128 atoms): 5,339 s on 60 vCPUs (Intel Xeon)."]}